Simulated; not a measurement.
{"material": "amorphous SiO₂/largely crystalline HfO₂ with an oxide layer of 75% Lu and 25% Zr", "family": "dipole layers between amorphous silica and largely crystalline hafnia", "design": {"dopant": "Lu", "codopant": "Zr", "share": 25}, "added_cations_1e14_per_cm2": {"Lu": 5.44, "Zr": 1.81}, "method": "Learned potentials made this structure. NEP89 quenched the two films, and PET-MAD relaxed them, and then, with every mass set to 25 u, melted the middle of the stack at 5000 K, held it at 3200 K for 4.5 ps, cooled it to 1400 K in 9 ps and then to 100 K, and relaxed it. r²SCAN at 500 eV (PAW, Γ point, dipole correction) then relaxed it for up to 12 steps, towards 0.12 eV/Å. Atoms tagged 0 stayed where the potentials put them, and those tagged 2 moved as one body. The undoped stacks' and crystalline oxides' values were calculated beforehand in the DFT code, with the same PAW files. A threshold shift is the vacuum step of a blank, which is the same stack with a layer of HfO₂, less this stack's.", "check_against_measurements": "This method missed its check: for six elements, differences between mean shifts were 0.32 V off, where 0.25 was allowed and predicting no change gives 0.44. That supports a large change's direction, and not its size. The other quantities are unchecked. No measured shift was compared for Lu. No measured shift was compared for Zr.", "limits": "There is no silicon channel, gate metal or fixed charge, and the layer was put at the interface by hand. The potentials have no explicit long-range electrostatics. PET-MAD's energies favour large dipoles more than r²SCAN's do, so it probably exaggerates differences between layers. The slab's free faces can set its gap. The melt's height is fixed by an assumed volume for each oxide, which the added thickness mostly repeats.", "note": "This is one small glass. Its step scatters from glass to glass by 0.6 to 1.2 V, depending on the layer, so only the mean of many is a prediction. A state's shares are as the DFT code divides it among the atoms, and another division would give other shares.", "zero_of_the_shifts": "The blank only adds HfO₂ to HfO₂, which should shift nothing, yet its vacuum step lies 0.26 ± 0.05 V from that of the stack with no layer, for an unknown cause. So the zero of these shifts is unsure by about that much, and those from the blank were mostly more negative than the measured ones. This layer's mean shift is negative from the blank and positive from the stack with no layer, so the calculation doesn't show which way it moves a threshold.", "threshold_shift_of_all_cells_V": {"mean": -0.255, "standard_error": 0.071, "cells": 127, "mean_from_the_stack_with_no_layer": 0.009}, "r2SCAN": {"vacuum_step_hafnia_less_silica_eV": -1.33, "slab_gap_eV": 4.452, "highest_filled_state_shares": {"Si": 0.02, "O": 0.92, "Hf": 0.01, "Zr": 0.0, "Lu": 0.05}, "lowest_empty_state_shares": {"Si": 0.0, "O": 0.42, "Hf": 0.56, "Zr": 0.01, "Lu": 0.01}, "threshold_shift_V": 0.082, "largest_force_left_eV_per_angstrom": 1.047, "dopants": {"Lu": {"effective_coordination_number": 5.6, "oxygen_bond_angstrom": 2.214, "share_of_its_oxygens_on_Si": 0.41, "share_of_its_oxygens_on_Hf": 0.52}, "Zr": {"effective_coordination_number": 4.28, "oxygen_bond_angstrom": 2.013, "share_of_its_oxygens_on_Si": 0.44, "share_of_its_oxygens_on_Hf": 0.22}}, "Si_O_Si_bridges": 39, "oxygens_on_one_Si": 18, "O_O_bonds": 0}, "structure_from_the_learned_potentials": {"cell_angstrom": [10.5, 10.5, 29.0], "elements": "Si O O O O O O Si O Si O O Si O Si Si O O O O O O O Si O Si Si Si O Si O O Si O Si O O O Si Si O O O O O O Si Si O O O O O O Si Si O O O O O Si Si O O O O Si O Si O Si Hf O O Hf O O Hf Hf Hf O O Hf O O Hf O O O O O O Hf Hf O O Hf O O O O O O O O Hf O O Hf O O Hf Hf O O Hf O O O O O O Hf O Hf O O O Hf O O O Hf Hf Hf Hf O O O O O Hf Hf Zr O O Lu Zr Lu O Lu O O Lu Lu O O O Lu O O O O O", "tags": "111010101010111010011001010101100011111010010110000111001101001101000001211112221112221121212212111211121112221221221211222121111212212121212222111111111111111111111", "positions_angstrom": [[4.706, 3.818, 13.045], [0.38, 9.452, 12.027], [10.476, 8.122, 14.859], [4.388, 4.452, 6.152], [2.695, 8.197, 11.769], [7.135, 4.186, 6.085], [4.821, 2.844, 11.739], [8.097, 5.47, 6.46], [8.68, 4.083, 13.269], [2.338, 1.19, 5.896], [6.242, 1.376, 9.878], [5.652, 2.505, 7.529], [5.383, 7.36, 9.702], [6.79, 6.555, 10.012], [9.883, 6.952, 13.93], [0.326, 8.301, 8.521], [7.348, 2.235, 12.003], [5.387, 7.601, 8.13], [7.51, 8.94, 7.063], [1.78, 9.128, 18.024], [2.543, 9.979, 13.721], [2.685, 3.723, 7.864], [7.8, 0.941, 7.654], [2.189, 1.86, 10.923], [9.202, 10.196, 5.508], [7.616, 3.814, 12.093], [0.176, 9.542, 5.839], [1.989, 9.573, 12.239], [9.549, 5.746, 5.76], [5.925, 1.684, 11.428], [8.416, 6.554, 14.513], [5.148, 8.707, 5.868], [6.307, 1.23, 8.301], [0.181, 9.492, 7.453], [2.477, 7.276, 10.411], [6.841, 2.856, 15.379], [9.768, 8.34, 9.784], [6.277, 4.474, 12.96], [7.32, 5.227, 9.238], [5.132, 10.328, 6.124], [0.495, 5.729, 14.12], [1.743, 5.409, 5.924], [5.978, 4.854, 8.366], [3.582, 4.921, 12.978], [0.517, 6.892, 7.731], [3.391, 2.065, 9.774], [4.209, 5.883, 16.149], [0.481, 6.482, 6.157], [0.49, 7.967, 5.371], [2.345, 2.781, 5.439], [3.814, 0.568, 5.579], [5.482, 8.653, 10.621], [1.79, 8.298, 9.316], [1.922, 2.69, 12.301], [2.765, 4.144, 6.294], [6.256, 7.944, 6.799], [7.782, 4.327, 10.543], [2.344, 0.327, 16.191], [8.501, 5.274, 8.036], [5.542, 0.422, 12.309], [6.557, 0.323, 5.461], [7.849, 10.387, 6.392], [5.346, 2.26, 15.704], [1.58, 6.006, 10.786], [1.267, 0.123, 5.267], [1.071, 2.318, 9.759], [5.297, 0.058, 7.75], [2.272, 2.344, 8.61], [1.971, 1.234, 7.48], [5.749, 4.013, 6.975], [7.004, 6.656, 6.18], [9.678, 8.534, 11.435], [10.012, 2.257, 23.298], [4.664, 0.743, 19.328], [4.67, 3.972, 19.604], [8.463, 7.489, 18.49], [7.06, 0.492, 20.088], [3.614, 4.006, 23.725], [2.171, 7.505, 22.203], [4.762, 5.754, 23.291], [3.241, 3.995, 18.159], [1.953, 0.414, 19.954], [4.655, 7.504, 19.747], [10.01, 5.756, 23.306], [6.012, 5.755, 21.706], [6.054, 0.504, 23.672], [5.926, 2.301, 19.598], [7.189, 4.094, 20.055], [8.862, 7.508, 23.733], [9.861, 7.49, 19.953], [8.865, 0.513, 23.733], [9.885, 2.472, 17.759], [8.863, 4.005, 23.728], [4.76, 9.252, 23.296], [0.482, 9.244, 19.613], [0.761, 9.25, 21.721], [9.966, 0.546, 19.69], [7.398, 4.881, 14.832], [9.9, 4.008, 19.786], [0.805, 4.008, 23.671], [7.167, 7.442, 20.087], [8.882, 4.277, 16.141], [7.295, 2.371, 18.166], [3.289, 9.253, 21.909], [7.132, 9.096, 18.154], [1.907, 5.751, 18.074], [3.188, 7.553, 18.342], [8.541, 2.258, 21.909], [0.805, 0.506, 23.671], [7.427, 7.507, 22.199], [0.147, 0.957, 14.49], [3.613, 7.504, 23.723], [10.012, 9.256, 23.308], [5.857, 5.763, 19.571], [8.54, 9.259, 21.922], [3.286, 5.755, 21.908], [5.736, 9.339, 19.533], [0.768, 2.256, 21.715], [3.017, 4.764, 16.094], [5.12, 0.672, 15.687], [0.76, 5.759, 21.719], [3.292, 2.254, 21.914], [6.054, 4.011, 23.671], [0.59, 2.287, 19.533], [3.614, 0.503, 23.727], [3.006, 0.375, 18.128], [3.944, 6.686, 10.001], [1.939, 4.039, 20.009], [2.131, 2.293, 18.147], [7.428, 0.508, 22.205], [1.924, 7.497, 20.03], [8.539, 5.758, 21.918], [6.053, 7.501, 23.667], [0.573, 5.758, 19.64], [7.425, 4.008, 22.199], [8.517, 4.051, 18.29], [4.76, 2.255, 23.304], [3.537, 7.38, 16.121], [6.014, 2.261, 21.721], [9.826, 5.866, 17.945], [0.804, 7.507, 23.681], [6.014, 9.251, 21.714], [2.176, 4.004, 22.198], [2.177, 0.504, 22.2], [9.487, 2.258, 15.549], [8.261, 9.146, 11.864], [8.942, 0.492, 16.233], [8.386, 0.442, 18.252], [6.318, 9.129, 12.314], [0.266, 9.805, 15.96], [7.26, 5.787, 18.082], [1.594, 4.87, 12.454], [9.718, 9.049, 17.924], [4.312, 9.238, 17.917], [4.126, 9.372, 15.17], [2.095, 1.68, 14.459], [5.522, 8.494, 13.93], [0.846, 3.184, 15.457], [9.821, 7.138, 12.302], [0.705, 5.142, 16.157], [5.582, 5.566, 15.406], [2.365, 0.319, 11.287], [4.429, 2.841, 14.375], [4.506, 5.831, 17.836], [4.665, 2.809, 17.129]]}, "structure_after_r2SCAN": {"cell_angstrom": [10.5, 10.5, 29.0], "elements": "Si O O O O O O Si O Si O O Si O Si Si O O O O O O O Si O Si Si Si O Si O O Si O Si O O O Si Si O O O O O O Si Si O O O O O O Si Si O O O O O Si Si O O O O Si O Si O Si Hf O O Hf O O Hf Hf Hf O O Hf O O Hf O O O O O O Hf Hf O O Hf O O O O O O O O Hf O O Hf O O Hf Hf O O Hf O O O O O O Hf O Hf O O O Hf O O O Hf Hf Hf Hf O O O O O Hf Hf Zr O O Lu Zr Lu O Lu O O Lu Lu O O O Lu O O O O O", "tags": "111010101010111010011001010101100011111010010110000111001101001101000001211112221112221121212212111211121112221221221211222121111212212121212222111111111111111111111", "positions_angstrom": [[4.882, 4.168, 12.87], [0.504, 9.761, 11.637], [9.977, 8.902, 14.513], [4.388, 4.452, 6.152], [2.861, 8.623, 11.624], [7.135, 4.186, 6.085], [4.919, 3.179, 11.558], [8.097, 5.47, 6.46], [8.906, 4.096, 13.06], [2.338, 1.19, 5.896], [6.294, 1.447, 9.87], [5.652, 2.505, 7.529], [5.452, 7.436, 9.709], [6.795, 6.532, 10.031], [9.834, 7.472, 13.83], [0.326, 8.301, 8.521], [7.324, 2.301, 12.044], [5.387, 7.601, 8.13], [7.51, 8.94, 7.063], [2.033, 9.651, 17.504], [2.268, 9.702, 13.933], [2.685, 3.723, 7.864], [7.8, 0.941, 7.654], [2.268, 2.105, 10.93], [9.202, 10.196, 5.508], [7.742, 3.858, 11.969], [0.176, 9.542, 5.839], [2.002, 9.782, 12.321], [9.549, 5.746, 5.76], [5.888, 1.876, 11.368], [8.393, 6.868, 14.239], [5.148, 8.707, 5.868], [6.307, 1.23, 8.301], [0.181, 9.492, 7.453], [2.549, 7.534, 10.422], [7.069, 3.188, 15.044], [9.714, 8.409, 9.698], [6.49, 4.725, 12.752], [7.327, 5.235, 9.21], [5.132, 10.328, 6.124], [0.587, 6.502, 14.241], [1.743, 5.409, 5.924], [5.978, 4.854, 8.366], [3.805, 5.317, 12.919], [0.517, 6.892, 7.731], [3.415, 2.008, 9.744], [4.328, 6.231, 15.797], [0.481, 6.482, 6.157], [0.49, 7.967, 5.371], [2.345, 2.781, 5.439], [3.814, 0.568, 5.579], [5.678, 8.799, 10.504], [1.805, 8.406, 9.25], [2.144, 3.307, 11.99], [2.765, 4.144, 6.294], [6.256, 7.944, 6.799], [7.89, 4.284, 10.42], [2.762, 1.024, 15.768], [8.501, 5.274, 8.036], [5.344, 0.623, 12.195], [6.557, 0.323, 5.461], [7.849, 10.387, 6.392], [5.62, 2.586, 15.469], [1.612, 6.356, 10.93], [1.267, 0.123, 5.267], [1.088, 2.271, 9.774], [5.297, 0.058, 7.75], [2.272, 2.344, 8.61], [1.971, 1.234, 7.48], [5.749, 4.013, 6.975], [7.004, 6.656, 6.18], [9.705, 8.825, 11.294], [10.272, 2.768, 22.818], [4.957, 1.166, 18.906], [4.972, 4.458, 19.273], [8.713, 7.976, 17.986], [7.344, 0.959, 19.586], [3.874, 4.517, 23.245], [2.432, 8.015, 21.723], [5.023, 6.265, 22.811], [3.517, 4.474, 17.896], [2.215, 0.877, 19.508], [4.904, 7.993, 19.291], [10.27, 6.267, 22.827], [6.272, 6.266, 21.226], [6.314, 1.015, 23.192], [6.234, 2.774, 19.061], [7.455, 4.596, 19.577], [9.122, 8.018, 23.253], [10.092, 8.039, 19.474], [9.126, 1.024, 23.253], [10.627, 3.572, 17.293], [9.123, 4.516, 23.248], [5.021, 9.763, 22.817], [0.735, 9.795, 19.108], [1.022, 9.76, 21.241], [10.252, 1.141, 19.004], [7.475, 5.215, 14.642], [10.129, 4.578, 19.504], [1.065, 4.519, 23.191], [7.429, 7.94, 19.592], [9.096, 4.659, 15.722], [7.762, 2.835, 17.756], [3.55, 9.764, 21.429], [7.338, 9.538, 17.623], [2.14, 6.236, 17.706], [3.405, 8.018, 17.923], [8.801, 2.768, 21.429], [1.066, 1.017, 23.191], [7.687, 8.017, 21.72], [0.44, 1.399, 13.877], [3.874, 8.015, 23.244], [10.273, 9.767, 22.828], [6.132, 6.247, 19.106], [8.8, 9.769, 21.442], [3.546, 6.266, 21.428], [5.99, 9.8, 19.059], [1.029, 2.766, 21.236], [3.209, 5.044, 15.818], [5.502, 1.001, 15.495], [1.02, 6.27, 21.239], [3.553, 2.764, 21.434], [6.315, 4.522, 23.192], [0.888, 2.861, 19.07], [3.875, 1.013, 23.248], [3.306, 0.882, 17.692], [3.99, 6.861, 10.071], [2.211, 4.558, 19.577], [2.519, 2.766, 17.795], [7.688, 1.018, 21.725], [2.152, 8.05, 19.569], [8.799, 6.268, 21.438], [6.314, 8.012, 23.187], [0.769, 6.3, 19.218], [7.685, 4.519, 21.719], [8.837, 4.56, 17.893], [5.021, 2.766, 22.824], [3.655, 7.709, 15.757], [6.275, 2.772, 21.241], [10.045, 6.375, 17.52], [1.064, 8.018, 23.201], [6.275, 9.762, 21.234], [2.436, 4.515, 21.719], [2.437, 1.014, 21.72], [9.738, 2.808, 14.638], [8.36, 9.591, 11.718], [9.472, 1.28, 15.862], [8.595, 0.816, 17.686], [6.42, 9.425, 12.182], [0.642, 10.334, 15.457], [7.498, 6.256, 17.568], [1.72, 5.315, 12.673], [9.962, 9.534, 17.424], [4.561, 9.673, 17.404], [4.312, 9.736, 15.046], [2.396, 2.13, 13.919], [5.68, 8.79, 13.812], [1.073, 3.793, 14.479], [9.83, 7.49, 12.211], [0.868, 5.314, 15.995], [5.684, 5.891, 15.062], [2.528, 0.859, 12.003], [4.625, 3.136, 14.168], [4.732, 6.268, 17.458], [5.089, 3.181, 16.953]]}, "run_times": ["melt and quench of 2 cells with the learned potential PET-MAD, 64 runs (165 atoms): 2,137 to 4,841 s each on 4 vCPUs (AMD EPYC, Intel Xeon).", "r²SCAN relaxation, 127 runs (165 atoms): 140 to 736 s each on 16 vCPUs (AMD EPYC, Intel Xeon).", "HSE06 single point, 4 runs (165 atoms): 404 to 910 s each on 16 vCPUs (AMD EPYC, Intel Xeon)."]}